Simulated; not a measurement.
{"material": "amorphous SiO₂/largely crystalline HfO₂ with an oxide layer of 75% Ta and 25% Zr", "family": "dipole layers between amorphous silica and largely crystalline hafnia", "design": {"dopant": "Zr", "codopant": "Ta", "share": 75}, "added_cations_1e14_per_cm2": {"Ta": 5.44, "Zr": 1.81}, "method": "Learned potentials made this structure. NEP89 quenched the two films, and PET-MAD relaxed them, and then, with every mass set to 25 u, melted the middle of the stack at 5000 K, held it at 3200 K for 4.5 ps, cooled it to 1400 K in 9 ps and then to 100 K, and relaxed it. r²SCAN in our DFT code at 500 eV (PAW, Γ point, dipole correction) then relaxed it for up to 12 steps, towards 0.12 eV/Å. Atoms tagged 0 stayed where the potentials put them, and those tagged 2 moved as one body. The undoped stacks' and crystalline oxides' values were calculated beforehand in our DFT code, with the same PAW files. A threshold shift is the vacuum step of a blank, which is the same stack with a layer of HfO₂, less this stack's.", "check_against_measurements": {"summary": "This method missed its check against measured shifts twice. At first, against the stack with no layer, only three of La, Al, Y, Mg and Sc had the right sign, where four were asked. The blank was brought in after that, and Ti, Ta, Sr and three lanthanides were tried, the last with Y standing in for them in the melt. Differences between layers were then 0.32 V off (root mean square), where 0.25 was allowed and predicting no change gives 0.44. Against the blank, ten of the 11 shifts were too negative, and two of the three measured as positive weren't reproduced. The most negative shift was about twice the largest reported for it, and for the four new elements with negative measured shifts, differences were no better than predicting none. So the check supports a large change's direction, and not its size. Most measured doses are unknown, and two values are inferred from abstracts. The other elements, and the gap, thickness and energy, are unchecked.", "properties": {"threshold shift": {"bar": "missed, with differences between layers 0.32 V off, where 0.25 was allowed and predicting no change gives 0.44, and two of three measured positive shifts not reproduced", "least_change_taken_as_resolved": "0.75 V"}}}, "limits": "There is no silicon channel, gate metal or fixed charge, and the layer was put at the interface by hand. The potentials have no explicit long-range electrostatics. PET-MAD's energies favour large dipoles more than r²SCAN's do, so it probably exaggerates differences between layers. The slab's free faces can set its gap. The melt's height is fixed by an assumed volume for each oxide, which the added thickness mostly repeats.", "zero_of_the_shifts": "The blank only adds HfO₂ to HfO₂, which should shift nothing, yet its vacuum step lies 0.26 ± 0.05 V from that of the stack with no layer, for an unknown cause. So the zero of these shifts is unsure by about that much, and those from the blank were mostly more negative than the measured ones. This layer's mean shift is negative from the blank and positive from the stack with no layer, so the calculation doesn't show which way it moves a threshold.", "cells": 126, "threshold_shift_V": {"mean": -0.092, "standard_error": 0.071}, "added_thickness_angstrom": {"mean": 3.145, "standard_error": 0.024}, "slab_gap_r2SCAN_plus_HSE06_opening_eV": {"mean": 4.829, "standard_error": 0.041}, "energy_per_cation_from_crystalline_oxide_eV": {"mean": 0.218, "standard_error": 0.03}, "single_cells_shifts_V": [1.07, -1.0, 0.05, -1.23, -0.68, 0.61, -0.31, -0.52, 0.61, 0.11, -0.09, -0.81, -0.51, -1.69, 0.76, -2.6, 1.43, -0.06, 0.66, 0.28, -0.67, -0.09, 0.22, 0.43, 0.02, 0.53, 0.06, -0.17, -1.05, -0.14, -1.06, -0.62, -0.55, 0.4, 0.62, -1.07, -0.13, 0.14, 0.51, -1.4, -0.29, 0.31, 0.05, -0.28, -1.35, 0.36, 0.4, 0.87, -0.13, -0.03, -0.17, 0.03, 0.11, 0.36, 1.36, 0.39, 0.62, 1.02, 0.86, -0.41, -0.18, 1.44, 0.64, -0.29, -2.62, -0.52, 0.34, 0.18, 0.29, 0.82, -1.8, 1.32, -0.54, -0.62, -1.02, -1.12, 0.7, -0.31, -0.86, -0.8, -0.22, -0.1, 0.51, -1.02, 0.12, -0.49, 0.06, 1.13, -0.73, -0.11, 0.35, -0.18, 1.64, 1.12, 0.29, 0.03, -1.09, -0.86, -0.31, -0.21, -0.45, -0.79, -0.16, 0.64, 0.19, -0.06, 0.91, -1.28, 0.06, -0.36, -0.3, 0.69, 0.21, 0.6, -0.11, 0.01, -2.15, 0.76, -0.32, 0.08, 1.77, -1.35, -0.88, 0.25, 0.0, -0.66], "report": "Means over 126 cells, each ± its standard error. Learned potentials melted, quenched and relaxed them, and r²SCAN relaxed their middles further.\nLeft out: 1 because the gap was under 0.2 eV; 1 because an atom of the melt reached an outer face.\nThreshold shift from the blank: −0.09 ± 0.07 V. Single cells scatter by 0.80 V, with quartiles of −0.53, −0.06 and +0.39 V.\nThat is a dipole of −0.03 ± 0.03 D for each added cation, counted positive where the hafnia's side is positive.\nFrom the stack with no layer, the shift would be +0.18 ± 0.07 V. The check against measurements didn't settle which zero is better. Of its oxygens, 24% also bind Si and 54% Hf. Its depths have a standard deviation of 1.8 Å.\nZr: effective coordination number 5.0, with Zr–O bonds of 2.06 Å. Of its oxygens, 29% also bind Si and 45% Hf. Its depths have a standard deviation of 1.8 Å.\nAgainst the stack with no layer, Si–O–Si bridges change by −1.2 ± 0.2 a cell, and oxygens on just one Si by +2.5 ± 0.4. Against the blank, whose HfO₂ itself opens about two bridges, they change by +0.9 ± 0.2 and −1.6 ± 0.4.\nThickness added to the stack with no layer: +3.15 ± 0.02 Å. The melt was held 3.06 Å taller, by an assumed 42.2 Å³ for each added cation with its oxygen, so this thickness mostly repeats an input.\nGap of the whole slab: 4.83 ± 0.04 eV, against 5.09 in the blank. It is r²SCAN's mean of 3.72 eV, plus the 1.11 eV that HSE06 adds in 4 of the cells.\nIn r²SCAN the highest filled state lies 95% on O, with 34% in the two unmelted outer layers. In r²SCAN the lowest empty state lies 45% on Ta, 36% on O, 12% on Hf, with 10% in the two unmelted outer layers. A state's shares are as our DFT code divides it among the atoms, and another division would give other shares.\nEnergy to take in a cation from Ta₂O₅ (space group 15, relaxed in r²SCAN in VASP) and ZrO₂ (space group 14, relaxed in r²SCAN in VASP): +0.22 ± 0.03 eV. It includes what the fast quench leaves in the glass.\nr²SCAN's root mean square force on the melted atoms was 0.18 eV/Å before it relaxed them. The largest force left in a cell has a median of 0.10 eV/Å, and is at most 1.36.", "run_times": ["melt and quench of 2 cells with the learned potential PET-MAD, 64 runs (171 atoms): 2,105 to 7,622 s each on 4 vCPUs (AMD EPYC, Intel Xeon).", "r²SCAN relaxation in our DFT code, 127 runs (171 atoms): 131 to 678 s each on 16 vCPUs (AMD EPYC, Intel Xeon).", "HSE06 single point in our DFT code, 4 runs (171 atoms): 549 to 724 s each on 16 vCPUs (AMD EPYC)."]}